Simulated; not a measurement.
{"formula": "Tl6SI4", "space_group": "P4/mnc", "property": "relaxed structure and ground state", "method": {"name": "AM05", "program": "VASP 6.6.1", "in_general": "The crystal is relaxed with density functional theory in VASP, a plane-wave PAW code, using AM05, a GGA functional, with spin. DFT starts from a learned potential's guess (PET-MAD or PET-OMat) where that lies near the starting structure, and from the starting structure too where the guess goes far. A few collinear magnetic orders are tried wherever a moment survives, and the relaxation keeps the starting symmetry unless such an order lowers it. All this is at 0 K, for perfectly ordered crystals, without zero-point energy, spin–orbit coupling, a Hubbard U or long-range dispersion forces. VASP gives the energies, forces and stresses, and our own optimiser moves the atoms and the cell, with the stress corrected for the finite cutoff.", "caveats": ["Spin–orbit coupling, which is left out, may narrow this gap. In our tests on 202 insulators with thallium, pooled over methods from PBE and r²SCAN to hybrids and G₀W₀, it took 0.15 eV off the gap in the median, and up to 1.0."]}, "values": {"volume_Å3_per_atom": 38.89, "density_g_per_cm3": 6.85, "band_gap_eV": 1.68, "least_direct_gap_eV": 1.68, "magnetic_order": "none"}, "structure": {"cell": {"a": 9.36, "c": 9.767}, "sites": [["Tl", "4e", 0, 0, 0.295], ["Tl", "8h", 0.0877, 0.3026, 0], ["S", "2a", 0, 0, 0], ["I", "8g", 0.1765, 0.6765, 0.25]], "relaxed_in": "AM05", "starting_structure": "a measured one from the Crystallography Open Database", "before_relaxation": {"space_group": "P4/mnc", "cell": {"a": 9.176, "c": 9.588}, "sites": [["Tl", "4e", 0, 0, 0.2984], ["Tl", "8h", 0.1076, 0.3101, 0], ["S", "2a", 0, 0, 0], ["I", "8g", 0.1623, 0.6623, 0.25]]}}, "measured": ["Measured at an unlisted temperature: a = 9.176 Å and c = 9.588 Å (Nguyen et al., Chemistry of Materials, 2013; COD 4001792). The relaxed volume is 6.0% larger. In the measured cell, the relaxed fractional coordinates put every atom within 0.20 Å of its measured place. One Tl atom's nearest S in the measured crystal lies at 3.01 Å, and in the relaxed one those two lie 2.95 Å apart. Either the calculation or the measurement may be at fault, since published coordinates are often much less sure than the cell."], "notes_on_the_results": {"notes": ["Relaxed Tl₆SI₄: space group P4/mnc, 22 atoms in the primitive cell, 38.89 Å³ per atom, 6.85 g/cm³", "Neighbours: Tl1 has 1 S at 2.88 Å and 4 I at 3.48 Å. Tl2 has 1 S at 2.95 Å and 4 I (2 at 3.48 and 2 at 3.50 Å). S has 6 Tl (2 at 2.88 and 4 at 2.95 Å). I has 6 Tl (4 at 3.48 and 2 at 3.50 Å).", "Elemental S couldn't be calculated in AM05, so there is no formation energy.", "Magnetism: no moments survive from a start with parallel spins.", "Band gap (AM05): 1.68 eV, direct, at Γ. Spin–orbit coupling, which is left out, may narrow this gap. In our tests on 202 insulators with thallium, pooled over methods from PBE and r²SCAN to hybrids and G₀W₀, it took 0.15 eV off the gap in the median, and up to 1.0."]}, "run_times": {"this_calculation": ["VASP, AM05 single point (22 atoms, 8 k-points, spin-polarised, light settings): 1.7 min on 32 vCPUs (Intel Xeon).", "The learned potential PET-OMat, finite-difference Hessian to precondition DFT's relaxation, 2 runs (22 atoms): 12 to 13 s each on 4 vCPUs (AMD EPYC).", "VASP, AM05 relaxation, 2 runs (22 atoms): 7.8 min (36 k-points, 3 steps) and 9.1 min (8 k-points, 5 steps) on 32 vCPUs.", "VASP, AM05 single point with band energies (22 atoms, 3×3×3 k-mesh, bands at 57 k-points): 8.0 min on 32 vCPUs (AMD EPYC).", "Together these used 14 vCPU-hours."]}}